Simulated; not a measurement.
{"formula": "Cu2CoSeO6", "space_group": "C2/c", "property": "a calculation that gave no result", "of": {"calculation": "magnetocrystalline anisotropy", "settings": {"functional": "r2SCAN", "self-consistent": false}}, "method": {"name": "magnetocrystalline anisotropy, for the crystal as relaxed in r²SCAN+U (U = 3 eV on Cu and 2.3 eV on Co)", "program": "dft"}, "notes": ["The remaining notes are on the crystal's structure and ground state.", "In our tests on ten oxides and oxychlorides of divalent Cu, the gap in r²SCAN with a U missed measured ones by 0.4 eV on average, and was from 1.0 too narrow to 0.4 too wide.", "r²SCAN+U can choose the wrong magnetic order, or give one to a crystal that really has none.", "Where Cu is beyond divalent, the gap and the moments can be false: r²SCAN with a U gave both to LaCuO₃, whose films are paramagnetic metals (Wang et al., arXiv:2504.07369, 2025)."], "caution": "The crystal's structure or ground state is in some doubt; see the notes after the results.", "structure": {"cell": {"a": 9.682, "b": 8.629, "c": 5.039, "beta": 82.48}, "sites": [["Cu", "8f", 0.2271, 0.1438, 0.2462], ["Co", "4e", 0, 0.4165, 0.25], ["Se", "4e", 0, 0.7773, 0.25], ["O", "8f", 0.1164, 0.2624, 0.0103], ["O", "8f", 0.108, 0.3933, 0.578], ["O", "8f", 0.1093, 0.0929, 0.576]], "relaxed_in": "r²SCAN+U (U = 3 eV on Cu and 2.3 eV on Co)", "starting_structure": "a calculated one from the Alexandria database"}, "ground_state": {"method": "r²SCAN+U", "program": "dft", "energy_above_hull_meV_per_atom": 133, "magnetic_order": "antiferromagnetic"}, "notes_on_the_results": {"notes": ["The anisotropy is not settled, since the spins' response to spin–orbit coupling comes out unstable. An unstable response may be the method's fault, or the calculated collinear order may be no minimum.", "The remaining notes are on the crystal's structure and ground state.", "The crystal's relaxation moved far from the starting structure."]}, "run_times": {"this_calculation": ["r²SCAN single point with force-theorem magnetic anisotropy, stopped by an error, 5 runs (20 atoms, spin-polarised): from 86 s to 3.3 min (both of those: 75 k-points) on 16 vCPUs (AMD EPYC), summing to 10 min.", "r²SCAN single point with force-theorem magnetic anisotropy (20 atoms, 54 k-points, spin-polarised): 80 s on 16 vCPUs (AMD EPYC).", "Together these used 3.0 vCPU-hours."]}}